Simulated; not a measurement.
{"formula": "Li6Fe2O7", "space_group": "P-1", "property": "altermagnetism and spin splitting", "method": {"name": "r²SCAN+U (U = 2.5 eV on Fe)", "program": "dft", "known_error": "Its classing of a given order agreed with a second analysis for all 137 antiferromagnets in our tests, so it is as sure as the calculated order and structure."}, "notes": ["The remaining notes are on the crystal's structure and ground state.", "In our tests on oxides, the gap in r²SCAN with a U missed measured ones by 0.5 eV on average, and was about as often too wide as too narrow.", "r²SCAN+U can choose the wrong magnetic order, or give one to a crystal that really has none."], "structure": {"cell": {"a": 4.966, "b": 5.169, "c": 5.598, "alpha": 89.23, "beta": 71.77, "gamma": 83.86}, "sites": [["Li", "2i", 0.2734, 0.568, 0.4349], ["Li", "2i", 0.2726, 0.1275, 0.1618], ["Li", "2i", 0.3105, 0.1272, 0.6963], ["Fe", "2i", 0.2346, 0.659, 0.9411], ["O", "1a", 0, 0, 0], ["O", "2i", 0.011, 0.503, 0.7737], ["O", "2i", 0.4771, 0.7564, 0.6451], ["O", "2i", 0.453, 0.7424, 0.1264]], "relaxed_in": "r²SCAN+U (U = 2.5 eV on Fe)", "starting_structure": "a calculated one from the Open Quantum Materials Database"}, "values": {"is_altermagnet": false, "largest_spin_moment_within_a_sphere_μB": 3.17}, "ground_state": {"method": "r²SCAN+U", "program": "dft", "energy_above_hull_meV_per_atom": 0, "magnetic_order": "antiferromagnetic"}, "notes_on_the_results": {"notes": ["In the calculated order, spins are opposed in all of the Fe–Fe pairs at 2.90 Å and in all at 3.20 Å. The real crystal's pattern can be another.", "It isn't an altermagnet, since a translation takes one spin's atoms to the other's, which makes the two spins' bands the same at every k-point. None of the orders that were searched is one."]}}